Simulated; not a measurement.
{"formula": "LaPt4Au", "space_group": "F-43m", "property": "Mössbauer parameters", "of": {"nucleus": "197Au"}, "method": {"name": "r²SCAN", "program": "dft", "known_error": "In our tests on ten salts, and no alloy, its splittings missed the measured ones by 0.4 mm/s on average, and by as much where they were small."}, "notes": ["The parameters are for atoms at rest. They are calculated with harder PAW data than usual. Velocities are for the γ ray of 77.3 keV.", "The values leave out spin–orbit coupling."], "values": {"sites": {"Au": {"isomer_shift_mm_per_s": null, "quadrupole_splitting_mm_per_s": 0}}}, "structure": {"cell": {"a": 7.634}, "sites": [["La", "4a", 0, 0, 0], ["Pt", "16e", 0.6243, 0.6243, 0.6243], ["Au", "4c", 0.25, 0.25, 0.25]], "relaxed_in": "r²SCAN", "starting_structure": "a calculated one from the Alexandria database"}, "ground_state": {"method": "r²SCAN", "program": "dft", "energy_above_hull_meV_per_atom": 7, "magnetic_order": "none"}, "notes_on_the_results": {"notes": ["At Au the isomer shift comes out as +0.92 mm/s.", "By Löwdin's projections, Au's d orbitals hold 9.74 electrons. These counts move charge from anions to cations, so they compare only between sites with like neighbours, and to about 0.03 electron.", "The isomer shift is against a source in Pt, from the density at the nucleus by a straight line that is fitted to the measured shifts of 12 sites. It misses those by nearly a fifth of their range, so the shift isn't given as a value."]}, "run_times": {"this_property": ["r²SCAN single point with electric field gradients, 2 runs (6 atoms, 800 eV cutoff): 50 s (12×12×12 k-mesh) and 64 s (15×15×15 k-mesh) on 4 vCPUs (AMD EPYC).", "r²SCAN single point (6 atoms, 9×9×9 k-mesh): 10 s on 4 vCPUs (AMD EPYC).", "Together these used 8.3 vCPU-minutes."]}}